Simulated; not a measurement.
{"material": "amorphous Hf₈₀Y₂₀ oxynitride with 47% N", "family": "amorphous high-κ oxides", "design": {"base": "Hf", "second": "Y", "second_percent": 20, "third": null, "third_percent": 0, "fourth": null, "fourth_percent": 0, "nitrogen": 47}, "nominal_atomic_percent": {"Hf": 31.52, "N": 28.48, "O": 32.12, "Y": 7.88}, "method": "One cell of this glass, which learned potentials quenched from the melt and DFT then relaxed. One cell's values scatter about the glass's. Springs kept the hot anions from pairing. So fast a quench leaves more disorder than a real glass has, and the composition may really crystallise or unmix. VASP then calculated the cells in r²SCAN+rVV10 at one k-point, without spin. A cell counts as relaxed if no force is over 0.15 eV/Å. A learned potential proposes how the ions follow a strain or a field, and directions in which it slides are pinned. That can leave one cell's modulus a fifth too high. The moduli are Voigt's averages, an upper bound. Neighbours are counted within 1.32 times the cation's usual distance to its three nearest anions, and their means are over the cations. The mean bond length averages each kind of bond's median. The formation energy is from the elements' crystals and molecules, whose runs had their own cutoff and k-meshes, with no correction. The electrons' responses are plain r²SCAN's. The spectrum is of independent electrons on a finer mesh, with the empty bands raised by HSE06's shift. Tauc's line is fitted where α is 30,000 to 200,000 per cm, and no gap is given where it ends well below the cells' lowest transitions. The index is at 633 nm, from ε∞ in a finite field, with that spectrum's dispersion.", "check_against_measurements": {"summary": "Against measurements on dense films and bulk glasses of oxides and oxynitrides, this method's mean error, and its root-mean-square error in a change, were: density 1% low and 5% (45 cases); Young's modulus 18% low and 21% (29 cases); index 1% high and 3% (34 cases); dielectric constant κ 3% low and 37% (76 cases); Tauc gap 13% low and 23% (31 cases, and 1 with no value). Over amorphous materials of all sorts, they were 1% high and 2% for 50 bond lengths, and 1% high and 13% for 53 coordination numbers. No formation energy or thermal conductivity was compared.", "properties": {"density": {"bar": "met", "least_change_taken_as_resolved": "12%"}, "Young's modulus": {"bar": "missed, with an error in a change of 21% (23% among films), against a bar of 11% and 64% for predicting no change", "least_change_taken_as_resolved": "26%"}, "refractive index": {"bar": "missed, with an error in a change of 4.1% among films, against a bar of 3.5% and 19% for predicting no change", "least_change_taken_as_resolved": "7%"}, "dielectric constant κ": {"bar": "missed, with an error in a change of 37% (45% among films), against a bar of 15% and 90% for predicting no change", "least_change_taken_as_resolved": "57%"}, "Tauc gap": {"bar": "missed, with an error in a change of 23%, against a bar of 9% and 39% for predicting no change", "least_change_taken_as_resolved": "26%"}, "mean bond length": {"bar": "missed, with an error in a change of 2.7% among films, against a bar of 2% and 22% for predicting no change", "least_change_taken_as_resolved": "4%"}, "mean coordination number": {"bar": "missed, with an error in a change of 13% (15% among films), against a bar of 10% and 69% for predicting no change", "least_change_taken_as_resolved": "17%"}}}, "atoms_in_the_cell": {"Hf": 31, "N": 28, "O": 32, "Y": 8}, "density_g_per_cm3": 9.156, "youngs_modulus_gpa": 143.798, "mean_coordination": 6.0, "mean_bond_length_angstrom": 2.189, "formation_energy_ev_per_atom": -2.769, "static_dielectric_constant": 24.397, "refractive_index": 2.448, "tauc_gap_ev": 3.143, "bulk_modulus_gpa": 112.856, "shear_modulus_gpa": 55.838, "electronic_dielectric_constant": 5.614, "hse06_gap_between_levels_at_gamma_ev": 3.396, "failures": [], "structure_from_the_learned_potential": {"cubic_cell_side_angstrom": 10.932, "positions_angstrom": {"Hf": [[6.352, 7.799, 3.366], [5.742, 10.073, 1.22], [0.863, 4.923, 7.579], [1.107, 2.056, 3.795], [2.309, 6.125, 10.244], [1.873, 2.567, 9.555], [10.782, 10.657, 9.777], [10.687, 2.417, 0.844], [3.915, 2.661, 1.041], [10.256, 7.665, 9.389], [7.532, 10.49, 4.32], [8.326, 4.785, 5.897], [1.951, 4.58, 2.517], [2.038, 8.303, 7.284], [3.429, 3.273, 5.975], [7.677, 7.497, 8.219], [4.781, 8.105, 9.815], [5.497, 4.442, 3.476], [9.48, 1.987, 6.878], [8.092, 7.836, 0.748], [6.409, 1.59, 6.74], [2.75, 6.126, 5.201], [5.891, 5.169, 0.513], [5.414, 6.722, 6.188], [5.052, 9.642, 6.576], [4.508, 1.157, 3.857], [4.094, 0.386, 9.255], [4.704, 4.274, 8.715], [3.65, 7.042, 2.337], [9.645, 9.703, 6.855], [0.58, 7.527, 1.646]], "N": [[1.906, 6.636, 3.33], [4.736, 8.737, 2.531], [3.673, 8.001, 6.093], [4.585, 6.038, 10.131], [4.153, 9.899, 10.643], [8.485, 6.546, 9.851], [6.597, 8.711, 10.66], [7.001, 6.331, 1.783], [4.028, 5.125, 6.725], [6.454, 8.495, 5.318], [8.767, 9.27, 8.712], [1.747, 0.548, 9.992], [9.514, 0.704, 0.237], [4.856, 6.296, 4.138], [5.602, 0.237, 5.345], [7.595, 9.187, 2.366], [4.002, 2.453, 9.916], [3.985, 5.011, 1.732], [1.187, 6.579, 6.44], [2.113, 4.195, 4.722], [7.046, 5.785, 7.09], [10.309, 8.634, 0.28], [10.423, 0.507, 7.912], [5.796, 0.053, 8.096], [0.722, 0.942, 2.19], [5.049, 2.908, 4.677], [0.496, 6.026, 9.172], [8.932, 3.555, 0.915]], "O": [[9.818, 7.081, 2.584], [6.39, 0.78, 0.155], [2.715, 1.225, 5.0], [7.953, 2.087, 8.35], [7.881, 2.829, 5.85], [1.919, 3.207, 0.604], [1.879, 2.709, 7.418], [5.657, 8.055, 7.972], [4.913, 2.693, 7.434], [5.859, 3.313, 1.68], [0.59, 9.059, 8.64], [9.414, 7.555, 6.977], [0.132, 3.591, 2.737], [3.99, 0.729, 1.778], [9.294, 9.359, 4.736], [0.696, 9.422, 6.086], [8.71, 0.847, 3.302], [1.05, 5.638, 0.936], [9.759, 5.516, 4.773], [0.976, 9.19, 2.626], [3.209, 10.305, 7.586], [10.838, 3.067, 9.784], [8.251, 0.279, 6.258], [2.553, 7.779, 0.739], [9.881, 4.061, 7.278], [2.59, 4.543, 8.973], [6.205, 0.505, 2.871], [2.929, 2.706, 2.844], [2.866, 7.67, 9.014], [7.383, 4.687, 4.037], [6.475, 4.149, 9.804], [10.893, 1.675, 5.415]], "Y": [[2.348, 10.326, 1.178], [10.582, 7.512, 4.836], [7.637, 1.802, 1.597], [8.759, 4.133, 9.635], [7.63, 0.134, 9.452], [9.107, 5.014, 2.652], [9.991, 10.328, 2.263], [1.469, 0.527, 6.744]]}}, "structure_relaxed_by_dft": {"cubic_cell_side_angstrom": 10.904, "positions_angstrom": {"Hf": [[6.337, 7.734, 3.364], [5.766, 9.979, 1.151], [0.911, 4.897, 7.531], [1.132, 1.971, 3.773], [2.29, 5.97, 10.24], [1.878, 2.529, 9.53], [10.703, 10.586, 9.78], [10.649, 2.419, 0.848], [3.915, 2.671, 1.043], [10.258, 7.58, 9.189], [7.481, 10.444, 4.278], [8.357, 4.964, 6.025], [1.913, 4.547, 2.548], [2.053, 8.288, 7.256], [3.428, 3.208, 5.982], [7.497, 7.61, 8.548], [4.623, 8.046, 9.797], [5.465, 4.458, 3.525], [9.465, 2.021, 6.792], [8.152, 7.722, 0.793], [6.405, 1.704, 6.557], [2.784, 6.109, 5.184], [5.904, 5.132, 0.533], [5.459, 6.72, 6.225], [5.035, 9.65, 6.532], [4.5, 1.131, 3.804], [4.268, 0.456, 9.202], [4.769, 4.301, 8.666], [3.623, 7.015, 2.338], [9.557, 9.659, 6.822], [0.551, 7.505, 1.532]], "N": [[1.883, 6.598, 3.317], [4.741, 8.709, 2.459], [3.679, 7.997, 6.069], [4.539, 5.943, 10.116], [4.157, 9.881, 10.565], [8.548, 6.516, 9.947], [6.551, 8.425, 10.562], [7.004, 6.246, 1.85], [4.1, 5.084, 6.663], [6.477, 8.471, 5.299], [8.707, 9.316, 8.746], [1.683, 0.542, 10.016], [9.438, 0.723, 0.256], [4.773, 6.335, 4.1], [5.626, 0.236, 5.27], [7.562, 9.135, 2.309], [3.996, 2.467, 9.913], [3.961, 4.988, 1.727], [1.208, 6.588, 6.423], [2.113, 4.167, 4.745], [7.02, 5.838, 7.303], [10.358, 8.678, 0.197], [10.312, 0.512, 7.89], [5.871, 0.081, 7.987], [0.763, 0.865, 2.156], [5.112, 2.849, 4.718], [0.48, 5.912, 9.176], [8.901, 3.55, 0.955]], "O": [[9.719, 6.973, 2.367], [6.317, 0.755, 0.036], [2.748, 1.186, 5.013], [7.926, 2.237, 8.229], [7.91, 2.986, 5.77], [1.941, 3.229, 0.603], [1.842, 2.66, 7.398], [5.517, 8.056, 7.965], [4.856, 2.61, 7.459], [5.854, 3.315, 1.743], [0.591, 9.069, 8.574], [9.387, 7.521, 7.176], [0.134, 3.507, 2.765], [3.965, 0.721, 1.745], [9.239, 9.297, 4.713], [0.653, 9.394, 6.063], [8.668, 0.849, 3.274], [1.034, 5.585, 0.959], [9.733, 5.664, 4.779], [0.799, 9.017, 2.783], [3.245, 10.328, 7.594], [10.817, 3.045, 9.791], [8.221, 0.354, 6.174], [2.529, 7.751, 0.698], [9.908, 4.086, 7.256], [2.615, 4.504, 8.865], [6.183, 0.454, 2.791], [2.944, 2.681, 2.866], [2.781, 7.527, 8.969], [7.226, 5.016, 4.277], [6.499, 4.112, 9.821], [10.89, 1.619, 5.384]], "Y": [[2.36, 10.269, 1.119], [10.733, 7.619, 4.669], [7.598, 1.762, 1.535], [8.79, 4.188, 9.596], [7.69, 0.332, 9.314], [8.995, 4.986, 2.748], [9.94, 10.296, 2.255], [1.437, 0.49, 6.772]]}}, "run_times": ["melt and quench on the learned potential PET-MAD-S 1.6 (with VASP's single points, to correct its pressure), 5 runs (99 to 104 atoms): 6,372 to 11,958 s each on 4 vCPUs (AMD EPYC).", "r²SCAN+rVV10 relaxation in VASP, 6 runs (99 to 104 atoms): 289 to 849 s each on 16 vCPUs (AMD EPYC, Intel Xeon).", "r²SCAN response to a field in VASP, 4 runs (99 to 104 atoms): 1,020 to 3,837 s each on 16 vCPUs (AMD EPYC, Intel Xeon).", "r²SCAN+rVV10 force constants in VASP, 4 runs (99 to 104 atoms): 550 to 1,781 s each on 16 vCPUs (AMD EPYC, Intel Xeon).", "r²SCAN+rVV10 elastic constants in VASP, 6 runs (99 to 104 atoms): 913 to 2,178 s each on 16 vCPUs (AMD EPYC, Intel Xeon).", "HSE06 levels in VASP, 4 runs (99 to 104 atoms): 260 to 410 s each on 16 vCPUs (AMD EPYC, Intel Xeon).", "r²SCAN optical spectrum in VASP, 4 runs (99 to 104 atoms): 723 to 1,056 s each on 16 vCPUs (AMD EPYC, Intel Xeon).", "melt and quench on the learned potential PET-MAD-S 1.6 (99 atoms): 3,695 s on 4 vCPUs (Intel Xeon)."]}